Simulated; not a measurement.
{"formula": "SiO2", "space_group": "P6_322", "property": "Pockels effect", "method": {"name": "r²SCAN perturbation theory for χ⁽²⁾, the Raman tensors, the Born charges and the vibrations at Γ, in a clamped cell at 0 K and at low optical frequency", "program": "The DFT code, with our own scripts for combining those by Veithen, Gonze and Ghosez's formula", "known_error": "In our tests of χ⁽²⁾, from which the electrons' part follows, on 17 crystals with gaps over 1.5 eV in r²SCAN, a main entry was typically 15% from the one measured with infrared light and at worst 3 times it, in NaNO₂, and small entries were far rougher."}, "notes": ["The remaining notes are on the crystal's structure and ground state.", "The gap in r²SCAN is typically 20 to 30% too narrow, by our tests."], "caution": "The crystal's structure or ground state is in some doubt; see the notes after the results.", "structure": {"cell": {"a": 5.035, "c": 8.565}, "sites": [["Si", "4f", "1/3", "2/3", 0.063], ["O", "2c", "1/3", "2/3", 0.25], ["O", "6g", 0.4129, 0, 0]], "relaxed_in": "r²SCAN", "starting_structure": "a calculated one from the Materials Project"}, "values": {"largest_r_pm_per_V": null, "largest_n3r_pm_per_V": null, "largest_n3r_over_the_permittivity_along_the_field_pm_per_V": null, "refractive_indices_for_light_polarised": {"across c": 1.444, "along c": 1.448}}, "measured": ["Measured on SiO2 (quartz, P3121): refractive index 1.46 (single crystal, at 4300 nm, in the basal plane).", "Measured on SiO2 (quartz): refractive index 1.553 (single crystal, along c, visible light, exact wavelength uncertain).", "Measured on SiO2 (quartz, P3121): refractive index 1.552 (at 450 nm, in the basal plane).", "Measured on SiO2 (α-quartz, P3121): refractive index 1.544 (along c, electronic long-wavelength limit, extrapolated from dispersion).", "Measured on SiO2 (quartz, P3121): refractive index 1.5278 (single crystal, at 1541.4 nm, in the basal plane, 293 K).", "Measured on SiO2 (hexagonal): refractive index 1.5534 (single crystal, at 589.3 nm, along c, 291 K)."], "ground_state": {"method": "r²SCAN", "program": "dft", "energy_above_hull_meV_per_atom": 13, "magnetic_order": "none"}, "notes_on_the_results": {"notes": ["No r is given. A polar vibration, at 11i cm⁻¹, is too near zero to tell whether the crystal would distort, since for such a vibration a real frequency under 32 cm⁻¹ can't be told from an imaginary one. That vibration's kinetic energy is 100% O.", "The electrons' response keeps r²SCAN's own gap, which is about 6.2 eV on its k-mesh, though a mesh can miss the band edges. Symmetry forbids the electrons' part of r at low frequency.", "The remaining notes are on the crystal's structure and ground state.", "The crystal lies 13 meV per atom above another structure of this formula, a measured one (COD 9005017) in space group P3_221."]}, "run_times": {"this_property": ["r²SCAN DFPT Raman tensors and χ⁽²⁾ with their ground state (12 atoms, 18 k-points, 75-point k-mesh for the density and further k-points of its own for the field's response): 22 s on 16 vCPUs (AMD EPYC).", "r²SCAN DFPT Γ-point phonons, permittivity and Born charges with their ground state (12 atoms, 75 k-points, further k-points of its own for the field's response): 22 s on 16 vCPUs (AMD EPYC).", "Together these used 12 vCPU-minutes."]}}